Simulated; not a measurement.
{"formula": "Dy3AlC", "space_group": "Pm-3m", "property": "shifts of the vibrations at Γ with pressure", "method": {"name": "harmonic modes at Γ, from force constants by perturbation theory in r²SCAN, in cells with 2% less and more volume, with the shape and atoms relaxed", "program": "Our DFT code, with our own scripts for the modes and their slopes", "known_error": "In our only test on a metal, Sb, the slope was nearly twice the measured one, while in 14 insulators without moments, half of 62 measured slopes, all under 10 cm⁻¹ per GPa, were met within 0.4."}, "notes": ["A Grüneisen parameter is −d ln ν/d ln V, and a slope is that times the frequency over the bulk modulus, both at zero pressure and 0 K.", "In our tests, two codes' Grüneisen parameters differed by up to 0.15 for lines above 170 cm⁻¹, and mostly by up to 0.4 for those from 90 to 150, and none under 90 was compared. For a line near 90 cm⁻¹ that pressure softens fast, they were −5.9 and −4.4.", "In our tests on 20 non-magnetic metals in r²SCAN, 1.5 times the k-points along each axis changed the highest line's Grüneisen parameter by 3% or less in 18, and by 10 and 14% in the other two.", "The k-points can move a metal's low modes far: in our tests a denser mesh raised one by half in one metal, and made a large imaginary one real in another.", "Our tests of these vibrations against measurement had no crystal with a partly filled 4f shell in the core.", "The remaining notes are on the crystal's structure and ground state.", "Dy is calculated as trivalent, with its 4f electrons held in the core, so their moment and levels are left out. Its PAW file is pslibrary's, regenerated with an added f projector that was set by agreement with VASP."], "caution": "Some of these results are doubtful; see the notes after them.", "values": {"highest_mode_slope_cm-1_per_GPa": -5.0, "highest_mode_gruneisen_parameter": -1.57, "least_gruneisen_parameter_of_modes_from_50_cm-1": -1.57, "modes": [{"frequency_cm-1": 72, "symmetry": "T2u", "allowed_in": "neither Raman nor infrared", "gruneisen_parameter": -1.3, "slope_cm-1_per_GPa": -1.1, "kinetic_energy_and_motion": "Dy 100%"}, {"frequency_cm-1": 145, "symmetry": "T1u", "allowed_in": "infrared", "gruneisen_parameter": 1.4, "slope_cm-1_per_GPa": 2.4, "kinetic_energy_and_motion": "Dy 89%"}, {"frequency_cm-1": 168, "symmetry": "T1u", "allowed_in": "infrared", "gruneisen_parameter": 2.1, "slope_cm-1_per_GPa": 4.1, "kinetic_energy_and_motion": "Al 82%, Dy 16%"}, {"frequency_cm-1": 268, "symmetry": "T1u", "allowed_in": "infrared", "gruneisen_parameter": -1.57, "slope_cm-1_per_GPa": -5.0, "kinetic_energy_and_motion": "C 96%; stretches Dy–C"}], "bulk_modulus_GPa": 85}, "structure": {"cell": {"a": 4.871}, "sites": [["Dy", "3c", 0, 0.5, 0.5], ["Al", "1a", 0, 0, 0], ["C", "1b", 0.5, 0.5, 0.5]], "relaxed_in": "r²SCAN", "starting_structure": "a calculated one from the Materials Project"}, "ground_state": {"method": "r²SCAN", "program": "our DFT code", "energy_above_hull_meV_per_atom": 0, "magnetic_order_without_4f_moments": "none"}, "notes_on_the_results": {"notes": ["If it's really a metal, free electrons largely hide the infrared lines.", "A separate calculation of its harmonic spectrum, by frozen waves, found no imaginary mode at its own wavevectors.", "The remaining notes are on the crystal's structure and ground state.", "The ground state's bands, in r²SCAN, touch or overlap only slightly, and that functional can close a real gap."]}, "run_times": {"this_property": ["Our DFT code, r²SCAN relaxation in a fixed cell, 3 runs (5 atoms, 686 k-points, 1 step): 12 to 18 s each on 4 vCPUs (Intel Xeon), summing to 43 s.", "Our DFT code, r²SCAN DFPT Γ-point phonons with their ground state, 3 runs (5 atoms, 686 k-points): 49 to 74 s each on 16 vCPUs, summing to 3.0 min.", "Together these used 52 vCPU-minutes."]}}